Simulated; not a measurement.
{"formula": "Ra2B5O9I", "space_group": "Pnn2", "property": "point defect", "of": {"defect": "O on I's site", "site": ["I", "2a", 0, 0, 0.6393]}, "method": {"name": "r²SCAN supercell at one k-point, searched from several starting structures in PBEsol, corrected for its size, and set against HSE06's band edges", "program": "VASP 6.6.1, with our DFT code for the band edges and the permittivity, and pydefect 0.10.1 for the correction", "known_error": "This sort of defect wasn't checked systematically, but donors' levels deeper than 0.1 eV were 0.4 eV from measured ones on average, and anion vacancies' 0.6 eV; formation energies were 0.5 eV off for Schottky and Frenkel pairs, nearly all in halides, and a like calculation of neutral oxygen vacancies was 0.8 eV off."}, "notes": ["Charges from +1 to −1 were calculated, in a supercell of 136 atoms whose images lie 13.5 Å apart. There, at one mean-value k-point, away from Γ, VASP relaxed eleven defect structures with PBEsol, and then, with r²SCAN, the best at each charge that the defect held. A relaxation stops, often at its first step in the second functional, once it is predicted to gain under 4 meV more in the first or 8 meV in the second, and that gain is counted. One that runs out of steps may have up to 50 meV left. The size correction (after Kumagai and Oba) uses a static permittivity of 6.8 to 7.4 by axis. Of two sites it is on the one that is lowest at a charge of −1, by 0.13 eV in PBEsol. Its other charges were started only there, and on another site its levels may differ.", "The remaining notes are on the crystal's structure and ground state.", "Nearly all the compounds of Ra from which the hull is built are copies of like elements' compounds, so a missing competing phase is likelier than usual.", "The gap in r²SCAN is typically 20 to 30% too narrow, by our tests.", "With spin–orbit coupling a gap in r²SCAN is usually too narrow, so it needn't be nearer the real one than the gap without."], "caution": "Some of these results are doubtful; see the notes after them.", "values": {"host_band_gap_eV": 5.35, "stable_charges": [0, -1], "transition_levels": [{"charges": "0/-1", "above_valence_band_eV": 1.4, "below_conduction_band_eV": 3.95}], "formation_energy_with_fermi_level_at_valence_band_top_eV": {"0": 2.03, "-1": 3.43}, "formation_energy_with_fermi_level_in_mid_gap_eV": 0.75, "growth_for_these_energies": {"favours_the_defect": "most", "chemical_potentials_from_elements_at_0_K_eV": {"O": -2.64, "I": -1.06}, "in_equilibrium_with": ["the phases into which the crystal would decompose, in its place", "I₂ gas at 1000 K and 1 bar", "solid RaI₂ (structure by analogy)", "solid Ra₂B₁₀O₁₇ (structure by analogy)", "solid RaB₂O₄ (structure by analogy)"]}, "opposite_growth": {"chemical_potentials_from_elements_at_0_K_eV": {"O": -4.32, "I": -1.9}, "in_equilibrium_with": ["the phases into which the crystal would decompose, in its place", "solid RaI₂ (structure by analogy)", "solid Ra₂B₁₀O₁₇ (structure by analogy)", "solid RaB₂O₄ (structure by analogy)", "solid B₆O from the Materials Project"], "adds_to_formation_energy_eV": 0.84}, "unpaired_electrons": {"0": 1, "-1": 0}, "capture_of_a_carrier": {"charge_before": 0, "captures": "electron", "zero_phonon_line_eV": 3.95, "relaxation_energy_eV": 0.95, "mean_phonon_energy_meV": 39, "huang_rhys_factor": null, "classical_barrier_to_nonradiative_capture_eV": 2.36, "emission_peak_if_radiative_eV": 2.99, "emission_width_at_300_K_eV": 0.57}}, "structure": {"cell": {"a": 12.027, "b": 11.881, "c": 6.745}, "sites": [["Ra", "4c", 0.0218, 0.2125, 0], ["Ra", "4c", 0.2235, 0.5451, 0.1549], ["B", "4c", 0.0477, 0.7324, 0.4697], ["B", "4c", 0.1763, 0.2963, 0.5], ["B", "4c", 0.216, 0.7156, 0.6782], ["B", "4c", 0.232, 0.8121, 0.3431], ["B", "4c", 0.2571, 0.9851, 0.1334], ["O", "4c", 0.062, 0.2763, 0.418], ["O", "4c", 0.0923, 0.7193, 0.654], ["O", "4c", 0.1212, 0.7542, 0.3134], ["O", "4c", 0.1851, 0.2625, 0.7092], ["O", "4c", 0.1997, 0.4193, 0.4837], ["O", "4c", 0.2168, 0.9342, 0.3009], ["O", "4c", 0.2417, 0.7301, 0.8853], ["O", "4c", 0.2432, 0.0989, 0.0977], ["O", "4c", 0.2326, 0.3, 0.0496], ["I", "2a", 0, 0, 0.6393], ["I", "2b", 0, 0.5, -0.1325]], "relaxed_in": "r²SCAN", "starting_structure": "a guess, made by putting other elements into a known structure and scaling its cell"}, "ground_state": {"method": "r²SCAN", "program": "our DFT code", "energy_above_hull_meV_per_atom": 8, "magnetic_order": "none"}, "notes_on_the_results": {"notes": ["Aligned by the mean electrostatic potential, HSE06's valence-band top lies 0.50 eV below r²SCAN's, and its conduction-band bottom 0.17 eV above r²SCAN's, whose gap is 4.68 eV with the supercell's settings. These values leave out spin–orbit coupling, which narrows the ground state's gap by 0.15 eV. Unless it is said below, a deep level stays put while those edges move, so its depth changes by that edge's shift.", "At a charge of −1, it has 4 Ra at 2.59 to 2.71 Å and 4 O at 3.62 to 3.87 Å, where I had 4 Ra at 3.37 to 3.52 Å, 4 B at 3.43 to 4.09 Å and 12 O at 3.52 to 4.04 Å (of which 4 B are now 4.01 to 4.85 Å away and 8 O are now 4.26 to 4.83 Å away), and lies 1.2 Å off the site, and 2 Ra atoms have moved 0.9 Å towards the defect's site. At a charge of 0, with one unpaired electron and 89% of the atoms' spin on one O, it has 4 Ra at 2.71 to 3.02 Å and 4 O at 3.53 to 3.89 Å, where I had 4 Ra at 3.37 to 3.52 Å, 4 B at 3.43 to 4.09 Å and 12 O at 3.52 to 4.04 Å (of which 4 B are now 3.94 to 4.80 Å away and 8 O are now 4.21 to 4.77 Å away), and lies 1.2 Å off the site.", "These energies put the crystal 8 meV per atom above its competing phases of other formulas, which is within the functional's error, so it is taken as level with them, which narrows the chemical potentials' range or fixes them.", "At a charge of 0 the defect can capture an electron from the conduction-band bottom, which frees 3.95 eV. The atoms then move, by 8.5 amu^½ Å in mass-weighted distance, and give 0.95 eV to phonons, so the emission peaks at 2.99 eV. Of that relaxation, 0.31 eV is the correction for the cell's size, mostly for the ions' polarisation beyond it. The motion and its forces are only those within the cell. By the forces that set off that motion, the phonons' mean energy is 39 meV, and so the Huang–Rhys factor is 24. That makes the band 0.45 eV wide at half its height in the cold, and 0.57 eV at 300 K. The two states' parabolas cross 2.4 eV up, which is the classical barrier to capture without light. Any error in HSE06's gap passes into these energies. Stiff modes rule the phonons' mean energy, and far softer ones the atoms' motion, so that Huang–Rhys factor can't be trusted. The electron is taken from its band's edge, though by this method it first traps itself in this crystal, by 0.52 eV, which would lower the zero-phonon line by as much. In our tests in GaN, this method's emission peaks were 0.15 to 0.9 eV too low.", "With the Fermi level at the valence-band top, the formation energy is 3.21 eV at a charge of +1. By these runs that charge is never stable, and in a larger cell the defect may not keep it.", "I₂ and O₂ are taken as no richer than at 1000 K and 1 bar, and all else is at 0 K. With the Fermi level less than 1.92 eV below the conduction-band bottom its energy is below zero, so it would form until it had pushed the Fermi level back.", "Only the nearest neighbours are listed, so longer bonds may be left out. HSE06 often makes so wide a gap too narrow, by a few tenths of an eV or, in the widest, by over 2 eV, so levels may lie further from one edge or both than is given, and one just inside the true gap may be missed. The edges' error also passes into the formation energies of charged states, and of those with a shallow or localised carrier.", "The remaining notes are on the crystal's structure and ground state.", "The crystal's relaxation moved far from the starting structure.", "The ground state's band edges weren't searched for again with spin–orbit coupling, so its gap with that may be too wide."]}, "run_times": {"this_property": ["Our DFT code, r²SCAN single point (68 atoms, 12 k-points): 42 s on 16 vCPUs (Intel Xeon).", "Our DFT code, HSE06 single point with band energies (68 atoms, 4 k-points, bands at 1 k-point): 6.4 min on 32 vCPUs (Intel Xeon).", "Our DFT code, r²SCAN single point with band energies (68 atoms, 45 k-points, bands at 4 k-points): 2.2 min on 16 vCPUs (Intel Xeon).", "Our DFT code, r²SCAN DFPT Γ-point phonons, permittivity and Born charges with their ground state (68 atoms, 12 k-points, 96-point k-mesh for the field's response in a reduced basis): 90 min on 32 vCPUs (Intel Xeon).", "pydefect, finite-size charge corrections, 13 runs: 2 to 3 s each on 4 vCPUs, summing to 30 s.", "Its runs, timed or not, include those on the perfect crystal, and any on an element, but not those behind its hull of competing phases."]}}